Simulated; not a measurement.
{"formula": "CPONCl2", "space_group": "P2_1/c", "property": "relaxed structure and formation energy", "method": {"name": "r²SCAN+rVV10", "program": "dft", "known_error": "On crystals of molecules or chains in our tests, it missed measured formation enthalpies by 0.07 eV per atom and volumes by 3% on average. Its competing phases and elements may have used any of our builds. Put on one zero, their energies agreed within 0.13 meV per atom in nine of ten, but about one magnetic run in fifty ended in another state."}, "notes": ["A learned potential took the relaxation's first steps, and DFT finished it. No distortion of lower symmetry was looked for, except any that an order of spins or orbitals brings, so the crystal may be unstable against one.", "The hull is built from a list of measured and predicted phases of these elements, in the same method. Most of those were relaxed by a learned potential and then loosely by DFT, which in a few left the potential's cell as it was.", "The cohesive energy is relative to free atoms, and not to free molecules.", "A label such as Cl1 counts that element's sites, in the structure's order.", "Our list of phases has no other structure of this formula, so none was compared.", "In a crystal of molecules, the gap in r²SCAN+rVV10 was typically 35 to 45% narrower than by G₀W₀ in our tests."], "structure": {"cell": {"a": 10.678, "b": 6.124, "c": 7.569, "beta": 103.55}, "sites": [["C", "4e", 0.0854, 0.1333, 0.377], ["P", "4e", 0.2871, 0.0892, 0.9406], ["O", "4e", 0.004, 0.5362, 0.2023], ["N", "4e", 0.1767, 0.2259, 0.4715], ["Cl", "4e", 0.2496, 0.6529, 0.6144], ["Cl", "4e", 0.4471, 0.234, 0.106]], "relaxed_in": "r²SCAN+rVV10", "before_relaxation": {"source": "a calculated one from the Materials Cloud three-dimensional crystals database, as copied in the data set Massive Atomic Diversity", "space_group": "P2_1/c", "cell": {"a": 10.787, "b": 6.371, "c": 7.946, "beta": 103.96}, "sites": [["C", "4e", 0.089, 0.1446, 0.3778], ["P", "4e", 0.2919, 0.0836, 0.9432], ["O", "4e", 0.0005, 0.5474, 0.1946], ["N", "4e", 0.1806, 0.2379, 0.4635], ["Cl", "4e", 0.2511, 0.646, 0.608], ["Cl", "4e", 0.4474, 0.2249, 0.1083]]}}, "values": {"formation_energy_eV_per_atom": -0.668, "energy_above_hull_meV_per_atom": 266, "cohesive_energy_eV_per_atom": 4.26, "band_gap_eV": 4.0, "gap_is_direct": false, "least_direct_gap_eV": 4.02, "density_g_per_cm3": 1.99, "volume_Å3_per_atom": 20.05, "magnetic_order": "none", "dimensions_of_bonding": 0, "is_polar": false, "nearest_neighbours_Å": {"C–O": 1.17, "C–N": 1.21, "P–N": 1.69, "P–Cl": 2.07}, "neighbours": {"C": "1 O at 1.17 Å and 1 N at 1.21 Å (O–C–N 175°)", "P": "1 N at 1.69 Å and 2 Cl at 2.07 and 2.08 Å", "O": "1 C at 1.17 Å", "N": "1 C at 1.21 Å and 1 P at 1.69 Å (C–N–P 136°)", "Cl1": "1 P at 2.08 Å", "Cl2": "1 P at 2.07 Å"}, "lowest_mixture_of_other_formulas": [{"formula": "POCl3", "space_group": "Pnma", "share_of_atoms": 0.556, "formation_energy_eV_per_atom": -1.275}, {"formula": "PON", "space_group": "I2_12_12_1", "share_of_atoms": 0.167, "formation_energy_eV_per_atom": -1.325, "structure_is_from": "the Materials Project"}, {"formula": "C", "share_of_atoms": 0.167}, {"formula": "N2", "space_group": "P4_2/mnm", "share_of_atoms": 0.111, "formation_energy_eV_per_atom": -0.047, "structure_is_from": "the Materials Project"}], "energy_above_that_mixture_meV_per_atom": 266}, "notes_on_the_results": {"notes": ["The strongest bonds, judged by their lengths, form separate CPONCl₂ groups, and the shortest contact between those is C–O at 2.84 Å.", "The formation energy is relative to graphite, black P (measured enthalpies usually start from red P or else from white P, which lies higher), O₂ molecules, N₂ molecules and Cl₂ molecules.", "No moments survive from a start with parallel spins.", "The band gap is indirect, from Γ to a point near k = (0.25, 0.01, 0.09). At their nearest, the two edges' k-points lie 0.19 Å⁻¹ apart. The least direct gap lies at a point near k = (0.22, 0, 0.08). Here k is in the reciprocal axes of the conventional cell."]}, "run_times": {"relaxation_and_ground_state": ["The learned potential PET-MAD, first guess at the structure, which DFT may not use (24 atoms): 22 s on 4 vCPUs (Intel Xeon).", "r²SCAN+rVV10 single point (24 atoms, 18 k-points, spin-polarised): 25 s on 4 vCPUs (AMD EPYC).", "r²SCAN+rVV10 relaxation (24 atoms, 18 k-points, 11 steps): 22 s on 4 vCPUs (AMD EPYC 9R45).", "r²SCAN+rVV10 relaxation (24 atoms, 80 k-points, 2 steps): 14 s on 16 vCPUs (Intel Xeon).", "r²SCAN+rVV10 single point with band energies, 4 runs (24 atoms, 24 k-points): from 16 s (bands at 10 k-points) to 35 s (bands at 29 k-points) on 4 vCPUs (Intel Xeon), summing to 1.8 min.", "Together these used 16 vCPU-minutes."]}}